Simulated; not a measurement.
{"formula": "Cs2AgCaCl6", "space_group": "P4/mmm", "property": "relaxed structure and formation energy", "method": {"name": "r²SCAN+rVV10", "program": "dft"}, "notes": ["A learned potential took the relaxation's first steps, and DFT finished it. No distortion of lower symmetry was looked for, except any that an order of spins or orbitals brings, so the crystal may be unstable against one.", "The hull is built from a list of measured and predicted phases of these elements, in the same method. Most of those were relaxed by a learned potential and then loosely by DFT, which in a few left the potential's cell as it was.", "In our tests the cohesive energies of 22 transition metals missed by 0.4 eV per atom on average, and a compound carries its elements' errors in proportion.", "The states at the Fermi level are averaged over about 0.1 eV.", "A label such as Cl1 counts that element's sites, in the structure's order.", "The formation energy is relative to bcc Cs, fcc Ag, fcc Ca and Cl₂ molecules.", "Our list of phases has no other structure of this formula, so none was compared.", "Without a U, r²SCAN+rVV10 can turn an insulating oxide or halide with moments into a metal.", "r²SCAN+rVV10 can give a metal moments that are too large, or that the real one lacks, and can choose the wrong order."], "caution": "Some of these results are doubtful; see the notes after them.", "structure": {"cell": {"a": 5.257, "c": 10.448}, "sites": [["Cs", "2g", 0, 0, 0.2404], ["Ag", "1c", 0.5, 0.5, 0], ["Ca", "1d", 0.5, 0.5, 0.5], ["Cl", "2e", 0, 0.5, 0.5], ["Cl", "2f", 0, 0.5, 0], ["Cl", "2h", 0.5, 0.5, 0.2402]], "relaxed_in": "r²SCAN+rVV10", "before_relaxation": {"source": "a calculated one from the Alexandria database", "space_group": "P4/mmm", "cell": {"a": 5.357, "c": 10.691}, "sites": [["Cs", "2g", 0, 0, 0.2403], ["Ag", "1c", 0.5, 0.5, 0], ["Ca", "1d", 0.5, 0.5, 0.5], ["Cl", "2e", 0, 0.5, 0.5], ["Cl", "2f", 0, 0.5, 0], ["Cl", "2h", 0.5, 0.5, 0.2411]]}}, "values": {"formation_energy_eV_per_atom": -2.019, "energy_above_hull_meV_per_atom": 34, "cohesive_energy_eV_per_atom": 3.5, "band_gap_eV": 0.0, "states_at_fermi_level_per_eV_per_atom": 0.29, "unenhanced_sommerfeld_coefficient_mJ_per_K2_per_mol_of_atoms": 0.67, "density_g_per_cm3": 3.6, "volume_Å3_per_atom": 28.87, "magnetic_order": "antiferromagnetic", "kind_of_order_is_decided_in_this_method": false, "net_moment_μB_per_formula_unit": 0.0, "dimensions_of_bonding": 3, "is_polar": false, "nearest_neighbours_Å": {"Ag–Cl": 2.51, "Ca–Cl": 2.63, "Cs–Cl": 3.64}, "neighbours": {"Cs": "12 Cl (4 at 3.64, 4 at 3.72 and 4 at 3.78 Å) [CsCl₁₂ cuboctahedron]", "Ag": "6 Cl (2 at 2.51 and 4 at 2.63 Å) [AgCl₆ octahedron]", "Ca": "6 Cl (4 at 2.63 and 2 at 2.71 Å) [CaCl₆ octahedron]", "Cl1": "2 Ca at 2.63 Å (180° apart) and 4 Cs at 3.78 Å", "Cl2": "2 Ag at 2.63 Å (180° apart) and 4 Cs at 3.64 Å", "Cl3": "1 Ag at 2.51 Å, 1 Ca at 2.71 Å and 4 Cs at 3.72 Å"}, "lowest_mixture_of_other_formulas": [{"formula": "CsAgCl3", "space_group": "I4/mmm", "share_of_atoms": 0.5, "formation_energy_eV_per_atom": -1.413, "structure_is_from": "the Materials Project"}, {"formula": "CsCaCl3", "space_group": "Pm-3m", "share_of_atoms": 0.5, "formation_energy_eV_per_atom": -2.691, "structure_is_from": "the Materials Project"}], "energy_above_that_mixture_meV_per_atom": 34}, "notes_on_the_results": {"notes": ["Through its 6 Cl, Ag shares corners with 4 Ag (Ag–Cl–Ag 180°) and 2 Ca. Through its 6 Cl, Ca shares corners with 2 Ag and 4 Ca (Ca–Cl–Ca 180°). That count leaves out Cs.", "The magnetic order is undecided, since the lowest states are too close to rank with confidence.", "Its electrons could fill whole bands, but these overlap the next by at least 1.65 eV."], "on_the_method": {"known_error": "On compounds with a large volume per atom in our tests, it missed measured formation enthalpies by 0.06 eV per atom and volumes by 1.7% on average. Its competing phases and elements may have used any of our builds. Put on one zero, their energies agreed within 0.13 meV per atom in nine of ten, but about one magnetic run in fifty ended in another state."}}, "run_times": {"relaxation_and_ground_state": ["The learned potential PET-MAD, first guess at the structure, which DFT may not use (10 atoms): 13 s on 4 vCPUs (Intel Xeon).", "r²SCAN+rVV10 single point, 9 runs: from 13 s (10 atoms, 64 k-points, light settings) to 38 s (20 atoms, 32 k-points, spin-polarised, light settings) on 4 vCPUs (Intel Xeon), summing to 3.2 min.", "r²SCAN+rVV10 single point, 8 runs (spin-polarised): from 14 s (20 atoms, 32 k-points, light settings) to 37 s (20 atoms, 196 k-points) on 16 vCPUs (Intel Xeon), summing to 3.0 min.", "r²SCAN+rVV10 relaxation, 2 runs (10 atoms, 128 k-points, spin-polarised, 5 steps): 24 to 39 s each on 16 vCPUs (Intel Xeon).", "r²SCAN+rVV10 single point with band energies (20 atoms, 196 k-points, bands at 62 k-points, spin-polarised): 61 s on 16 vCPUs (Intel Xeon).", "Together these used 94 vCPU-minutes."]}}